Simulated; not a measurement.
{"formula": "Ca5Mg3", "space_group": "I4/mcm", "property": "relaxed structure and formation energy", "method": {"name": "r²SCAN", "program": "dft", "known_error": "On alloys and other crystals with few anions or none in our tests, it missed measured formation enthalpies by 0.05 eV per atom and volumes by 1.5% on average. Its competing phases and elements may have used any of our builds. Put on one zero, their energies agreed within 0.13 meV per atom in nine of ten, but about one magnetic run in fifty ended in another state."}, "notes": ["The hull is built from a list of measured and predicted phases of these elements, in the same method. Most of those were relaxed by a learned potential and then loosely by DFT, which in a few left the potential's cell as it was.", "The states at the Fermi level are averaged over about 0.1 eV.", "A label such as Ca1 counts that element's sites, in the structure's order.", "The formation energy is relative to fcc Ca and hcp Mg."], "structure": {"cell": {"a": 8.607, "c": 15.319}, "sites": [["Ca", "4c", 0, 0, 0], ["Ca", "16l", 0.164, 0.664, 0.1508], ["Mg", "4a", 0, 0, 0.25], ["Mg", "8h", 0.3732, 0.8732, 0]], "relaxed_in": "r²SCAN", "before_relaxation": {"source": "a guess, made by putting other elements into another crystal's structure, and relaxing or resizing it with learned potentials", "space_group": "I4/mcm", "cell": {"a": 8.452, "c": 16.049}, "sites": [["Ca", "4c", 0, 0, 0], ["Ca", "16l", 0.1674, 0.6674, 0.1504], ["Mg", "4a", 0, 0, 0.25], ["Mg", "8h", 0.3764, 0.8764, 0]]}}, "values": {"formation_energy_eV_per_atom": -0.02, "energy_above_hull_meV_per_atom": 54, "cohesive_energy_eV_per_atom": 1.96, "band_gap_eV": 0.0, "states_at_fermi_level_per_eV_per_atom": 0.9, "unenhanced_sommerfeld_coefficient_mJ_per_K2_per_mol_of_atoms": 2.13, "density_g_per_cm3": 1.6, "volume_Å3_per_atom": 35.46, "magnetic_order": "none", "dimensions_of_bonding": 3, "is_polar": false, "nearest_neighbours_Å": {"Mg–Mg": 3.09, "Ca–Mg": 3.39}, "neighbours": {"Ca1": "6 Mg (4 at 3.39 and 2 at 3.83 Å) and 8 Ca at 3.96 Å", "Ca2": "5 Mg (2 at 3.42, 1 at 3.44 and 2 at 3.56 Å) and 6 Ca at 3.69 to 4.15 Å", "Mg1": "10 Ca (8 at 3.56 and 2 at 3.83 Å)", "Mg2": "1 Mg at 3.09 Å and 8 Ca (2 at 3.39, 4 at 3.42 and 2 at 3.44 Å)"}, "lowest_mixture_of_other_formulas": [{"formula": "CaMg2", "space_group": "P6_3/mmc", "share_of_atoms": 0.562, "formation_energy_eV_per_atom": -0.131, "structure_is_from": "the Materials Project"}, {"formula": "Ca", "share_of_atoms": 0.438}], "energy_above_that_mixture_meV_per_atom": 54}, "notes_on_the_results": {"notes": ["DFT reaches this structure both by itself and after a learned potential has taken the relaxation's first steps. No distortion of lower symmetry was looked for, except any that an order of spins or orbitals brings, so the crystal may be unstable against one.", "Another structure of this formula, one from Alexandria in space group P4/mmm, lies 36 meV per atom below the crystal. That structure has a formation energy of −0.056 eV per atom and 34.3 Å³ per atom, and is listed with 8 atoms in its primitive cell. On its own mesh of k-points, that structure's gap is zero in r²SCAN.", "No moments survive from a start with parallel spins. The first, coarse run had moments, which died in the relaxation."]}, "run_times": {"relaxation_and_ground_state": ["The learned potential PET-MAD, first guess at the structure, which DFT may not use (16 atoms): 15 s on 4 vCPUs (Intel Xeon).", "r²SCAN single point, 3 runs (16 atoms): from 19 s (75 k-points, light settings) to 58 s (16 k-points, spin-polarised) on 4 vCPUs (Intel Xeon), summing to 1.9 min.", "r²SCAN single point (16 atoms, 75 k-points, spin-polarised, light settings): 20 s on 16 vCPUs (Intel Xeon).", "r²SCAN relaxation, 5 runs (16 atoms): from 23 s (32 k-points, spin-polarised, 4 steps) to 31 s (200 k-points, 4 steps) on 16 vCPUs (Intel Xeon), summing to 2.3 min.", "r²SCAN single point with band energies (16 atoms, 75 k-points, bands at 61 k-points): 25 s on 16 vCPUs (Intel Xeon).", "Together these used 57 vCPU-minutes."]}}